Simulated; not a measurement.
{"formula": "Ag2MgSiS4", "space_group": "I-4", "property": "point defect", "of": {"defect": "Li on Mg's site"}, "method": {"name": "r²SCAN supercell at one k-point, searched from several starting structures in PBEsol, corrected for its size, and set against HSE06's band edges", "program": "VASP 6.6.1, with our DFT code for the band edges and the permittivity, and pydefect 0.10.1 for the correction", "known_error": "Twenty-four acceptors' levels were 0.26 eV from measured ones on average, and mostly too deep; formation energies were 0.5 eV off for Schottky and Frenkel pairs, nearly all in halides, and a like calculation of neutral oxygen vacancies was 0.8 eV off."}, "notes": ["Charges from +1 to −1 were calculated, in a supercell of 48 atoms whose images lie 10.5 Å apart. There, at one mean-value k-point, away from Γ, VASP relaxed ten defect structures with PBEsol, and then, with r²SCAN, the best at each charge that the defect held. A relaxation stops, often at its first step in the second functional, once it is predicted to gain under 4 meV more in the first or 8 meV in the second, and that gain is counted. One that runs out of steps may have up to 50 meV left. The size correction (after Kumagai and Oba) uses a static permittivity of 7.3 to 7.9 by axis.", "The remaining notes are on the crystal's structure and ground state.", "r²SCAN puts Cu's and Ag's filled d levels too high, so such a compound's gap is typically 0.6 to 1.1 eV too narrow, and can close."], "caution": "Some of these results are doubtful; see the notes after them.", "values": {"host_band_gap_eV": 2.93, "stable_charges": [0, -1], "transition_levels": [{"charges": "0/-1", "above_valence_band_eV": 0.26, "below_conduction_band_eV": 2.67, "kind": "probably a shallow acceptor"}], "formation_energy_with_fermi_level_at_valence_band_top_eV": {"+1": 1.34, "0": 0.86, "-1": 1.12}, "formation_energy_with_fermi_level_in_mid_gap_eV": -0.34, "growth_for_these_energies": {"favours_the_defect": "most", "chemical_potentials_from_elements_at_0_K_eV": {"Li": -2.46, "Mg": -3.49}, "in_equilibrium_with": ["the phases into which the crystal would decompose, in its place", "elemental S", "solid Ag₁₀Si₃S₁₁ from the Materials Project", "solid Ag₈SiS₆ from the Materials Project", "solid Mg₂SiS₄ from the Materials Project", "solid Li₂MgSiS₄ from Alexandria"]}, "unpaired_electrons": {"0": 1, "-1": 0}}, "structure": {"cell": {"a": 5.714, "c": 10.617}, "sites": [["Ag", "2a", 0, 0, 0], ["Ag", "2c", 0, 0.5, 0.25], ["Mg", "2b", 0, 0, 0.5], ["Si", "2d", 0, 0.5, 0.75], ["S", "8g", 0.2088, 0.276, 0.6348]], "relaxed_in": "r²SCAN", "starting_structure": "a calculated one from the Alexandria database"}, "ground_state": {"method": "r²SCAN", "program": "our DFT code", "energy_above_hull_meV_per_atom": 6, "magnetic_order": "none"}, "notes_on_the_results": {"notes": ["Aligned by the mean electrostatic potential, HSE06's valence-band top lies 0.53 eV below r²SCAN's, and its conduction-band bottom 0.16 eV above r²SCAN's, whose gap is 2.24 eV with the supercell's settings. Unless it is said below, a deep level stays put while those edges move, so its depth changes by that edge's shift.", "No positive state was found to be stable in the gap (though the crossing (+1/0) lies only 0.49 eV inside the valence band). At a charge of 0 the hole has a wide orbital made of the band's own states, so that hole's energy is counted from the valence-band top, and moves with it from r²SCAN to HSE06.", "At a charge of −1, it has 4 S at 2.41 Å, where Mg had 4 S at 2.44 Å. At a charge of 0, with one unpaired electron, it has 4 S at 2.42 Å, where Mg had 4 S at 2.44 Å.", "At a charge of +1 it or the atoms near it can rearrange, but the best such structure that was found misses being stable by 0.49 eV where it comes nearest: it has 4 S at 2.35 to 2.56 Å, where Mg had 4 S at 2.44 Å, and one Mg atom has moved 0.9 Å off its site, and two S have formed a bond of 2.15 Å.", "These energies put the crystal 6 meV per atom above its competing phases of other formulas, which is within the functional's error, so it is taken as level with them, which narrows the chemical potentials' range or fixes them.", "The following capture's numbers are only for information, and aren't settled, since a carrier has a wide orbital, which so small a cell confines. At a charge of 0 the defect can capture an electron from the conduction-band bottom, which frees 2.67 eV. The atoms then move, by 0.6 amu^½ Å in mass-weighted distance, and give 0.11 eV to phonons, so the emission peaks at 2.56 eV. Of that relaxation, 0.09 eV is the correction for the cell's size, mostly for the ions' polarisation beyond it. The motion and its forces are only those within the cell. They relax too little within the cell for the phonons' energy to be told from noise, but by a classical estimate the band is 0.18 eV wide at half its height at 300 K. As it came, that energy is 34 meV, for a Huang–Rhys factor of 3.2, which is only for information. The two states' parabolas cross 15.1 eV up, which is the classical barrier to capture without light. Any error in HSE06's gap passes into these energies.", "These further numbers aren't settled. At a charge of 0 the search for a trapped hole found one that is bound by 0.13 eV, but only 21% of it lies on its leading atom. The distortion that traps the hole costs 0.65 eV, so that its light would peak at 2.15 eV.", "With the Fermi level less than 1.81 eV below the conduction-band bottom its energy is below zero, so it would form until it had pushed the Fermi level back.", "The level (0/−1) is probably shallow, since nearly all of its depth is the correction for the cell's size. Only the nearest neighbours are listed, so longer bonds may be left out. HSE06 often makes so wide a gap too narrow, by a few tenths of an eV or, in the widest, by over 2 eV, so levels may lie further from one edge or both than is given, and one just inside the true gap may be missed. The edges' error also passes into the formation energies of charged states, and of those with a shallow or localised carrier."]}, "run_times": {"this_property": ["Our DFT code, r²SCAN single point (8 atoms, 4×4×4 k-mesh): 7 s on 4 vCPUs (Intel Xeon).", "Our DFT code, HSE06 single point with band energies (8 atoms, 4×4×4 k-mesh, bands at 1 k-point): 26 s on 16 vCPUs (Intel Xeon).", "Our DFT code, r²SCAN single point with band energies (8 atoms, 5×5×5 k-mesh, bands at 4 k-points): 6 s on 4 vCPUs (Intel Xeon).", "Our DFT code, r²SCAN DFPT Γ-point phonons, permittivity and Born charges with their ground state (8 atoms, 5×5×5 k-mesh, further k-points of its own for the field's response): 38 s on 16 vCPUs (Intel Xeon).", "pydefect, finite-size charge corrections, 14 runs: 2 to 3 s each on 4 vCPUs (AMD EPYC), summing to 38 s.", "Its runs, timed or not, include those on the perfect crystal, and any on an element, but not those behind its hull of competing phases."]}}